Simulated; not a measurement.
{"formula": "Cs2BaCd2O4", "space_group": "C2/m", "property": "electric field gradients and quadrupole couplings", "method": {"name": "r²SCAN", "program": "dft", "known_error": "In our tests on 74 crystals, 83 quadrupole couplings of various elements lay typically 10% from the measured ones, and within 25% four times in five, though small ones can be far off."}, "notes": ["The gradients are for atoms at rest. Vzz is the tensor's principal value of largest size. A coupling is the size of eQVzz/h, for the isotope's tabulated quadrupole moment Q (Stone, IAEA, INDC(NDS)-0833, 2021). A site's number counts its element's sites in the structure's order.", "The remaining notes are on the crystal's structure and ground state.", "The gap of an oxide of Zn, Cd, In or tetravalent Sn in r²SCAN is often half the real one."], "caution": "Some of these results are doubtful; see the notes after them.", "values": {"sites": {"Cs": {"Vzz_1e21_V_per_m2": -12.2, "asymmetry": 0.96, "isotope": "133Cs", "quadrupole_coupling_size_MHz": 1.01, "highest_NQR_line_MHz": 0.196}, "Ba": {"Vzz_1e21_V_per_m2": 14.6, "asymmetry": 0.34, "isotope": "137Ba", "quadrupole_coupling_size_MHz": 83.5, "highest_NQR_line_MHz": 42.6}, "Cd": {"Vzz_1e21_V_per_m2": -21.4, "asymmetry": 0.46}, "O1": {"Vzz_1e21_V_per_m2": -3.22, "asymmetry": 0.85, "Vzz_axis": "at 83° to its shortest bond (to Cd)", "isotope": "17O", "quadrupole_coupling_size_MHz": 2.0, "highest_NQR_line_MHz": 0.541}, "O2": {"Vzz_1e21_V_per_m2": 9.36, "asymmetry": 0.09, "Vzz_axis": "towards a neighbouring Cd", "isotope": "17O", "quadrupole_coupling_size_MHz": 5.79, "highest_NQR_line_MHz": 1.73}}}, "structure": {"cell": {"a": 13.685, "b": 3.98, "c": 9.909, "beta": 130.98}, "sites": [["Cs", "4i", 0.1662, 0, 0.7687], ["Ba", "2a", 0, 0, 0], ["Cd", "4i", 0.3653, 0, 0.6312], ["O", "4i", 0.2199, 0, 0.3462], ["O", "4i", 0.4428, 0, 0.125]], "relaxed_in": "r²SCAN", "starting_structure": "a guess, made by putting other elements into another crystal's structure, and relaxing or resizing it with learned potentials"}, "ground_state": {"method": "r²SCAN", "program": "dft", "energy_above_hull_meV_per_atom": 0, "magnetic_order": "none"}, "notes_on_the_results": {"notes": ["By Löwdin's projections, O1's p orbital along the axis of Vzz holds 1.76 electrons, and the two across it 1.70 each on average; O2's p orbital along the axis of Vzz holds 1.56 electrons, and the two across it 1.74 each on average. These counts move charge from anions to cations, so they compare only between sites with like neighbours, and to about 0.03 electron. In our tests an imbalance of under 0.2 electron followed the gradient poorly.", "Where the asymmetry is near 1, Vzz's sign and axis say little."]}, "run_times": {"this_property": ["r²SCAN single point with electric field gradients (9 atoms, 192 k-points): 22 s on 4 vCPUs (Intel Xeon).", "r²SCAN single point (9 atoms, 192 k-points): 38 s on 4 vCPUs (Intel Xeon).", "Together these used 4.0 vCPU-minutes."]}}